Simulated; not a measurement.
{"formula": "Ca2Sb2O7", "space_group": "Fd-3m", "property": "orbital make-up of the electronic states", "method": {"name": "r²SCAN, with Löwdin's projections of the states", "program": "our DFT code", "known_error": "In our tests on 61 crystals, our DFT code and VASP agreed within 0.05 eV on a centre and 1 point on a share nine times in ten, but another choice of orbitals often changes a share by 10 to 60% of itself, and typically moves a centre by 0.1 eV, or by 0.3 for an early metal's d and 0.7 for a metal's p."}, "notes": ["Our DFT code projects the states on free atoms' orbitals, made orthogonal by Löwdin's method, and our own script averages over energy, so counts and shares are approximate.", "A shell's centre is the mean energy of the middle 80% of its filled states, over all its element's atoms, and its marks are the means around their 10% and 90% points. Its count includes its share of the bonds, so a formally empty shell has one too.", "What a shell has below the lowest energy that is counted, as in the 2s bands of N, O and F, is left out, so its count can be short.", "Energies are from the valence-band top, and states are counted down to −12 eV, or −17 for Sb 5s. A shell may have gaps between its marks, so its centre is a mean and needn't be a level. Weight in a distant band can pull a mark far out, and the centre too.", "The shares of the highest filled and the lowest empty state are means over any states that are degenerate with them. Those within 0.3 eV can differ, since a flatter band nearby can outweigh that state.", "The rest of the states lies in shells that aren't named, such as most elements' outer s, or in no orbital, as between the atoms. Most metals' empty p shells aren't projected on, so their neighbours' counts and shares take in part of that weight.", "The empty d shell of Ca is projected on for the shares, and not for the counts.", "The d shell of Ca is wide enough to take in part of the neighbours' states, so its weight in the filled states can be too high.", "These states are calculated without spin–orbit coupling, which would split Sb 5p."], "caution": "The crystal's structure or ground state is in some doubt; see the notes after the results.", "values": {"filled_shells": {"Sb 5s": {"electrons_per_atom": 0.7, "centre_eV": -10.08, "lower_mark_eV": -11.2, "upper_mark_eV": -7.0}, "Sb 5p": {"electrons_per_atom": 1.1, "centre_eV": -6.62, "lower_mark_eV": -8.9, "upper_mark_eV": -4.5}, "O 2p": {"electrons_per_atom": 5.2, "centre_eV": -3.75, "lower_mark_eV": -7.4, "upper_mark_eV": -1.0}}, "shares_within_0.3_eV_of_the_valence_band_top_percent": {"O 2p": 90, "Ca 3d": 7, "the rest": 3}, "shares_within_0.3_eV_of_the_conduction_band_bottom_percent": {"Sb 5s": 42, "O 2p": 27, "Ca 3d": 1, "the rest": 30}, "shares_of_the_highest_filled_state_percent": {"O 2p": 95, "Sb 5p": 1, "the rest": 4}, "shares_of_the_lowest_empty_state_percent": {"Sb 5s": 43, "O 2p": 23, "Ca 3d": 1, "the rest": 33}}, "structure": {"origin_choice": 2, "cell": {"a": 10.344}, "sites": [["Ca", "16c", 0, 0, 0], ["Sb", "16d", 0.5, 0.5, 0.5], ["O", "8a", 0.125, 0.125, 0.125], ["O", "48f", 0.4271, 0.125, 0.125]], "relaxed_in": "r²SCAN", "starting_structure": "a calculated one from the Materials Project"}, "ground_state": {"method": "r²SCAN", "program": "our DFT code", "energy_above_hull_meV_per_atom": 27, "magnetic_order": "none"}, "notes_on_the_results": {"notes": ["The remaining notes are on the crystal's structure and ground state.", "The crystal lies 27 meV per atom above another structure of this formula, one from the Materials Project in space group Imma.", "At its size, the gap in r²SCAN is typically 20 to 40% too narrow, by our tests, and can be under half the real one."]}, "run_times": {"this_property": ["Our DFT code, r²SCAN single point with density of states, 2 runs (22 atoms, 5×5×5 k-mesh, 10×10×10 k-mesh for the density of states): 14 s each on 16 vCPUs (AMD EPYC).", "Of these, the runs added for the analysis of the shells (methods run: r²SCAN) used 3.7 vCPU-minutes.", "Of these, the runs added for the analysis of the band edges (methods run: r²SCAN) used 3.7 vCPU-minutes.", "A calculation may also rest on runs that weren't added for it."]}}